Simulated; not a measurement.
{"formula": "SrAu5Ga", "space_group": "I-4m2", "property": "Mössbauer parameters", "of": {"nucleus": "197Au"}, "method": {"name": "r²SCAN", "program": "dft", "known_error": "Those of linear gold(I) were 11 to 38% too small, and those of square-planar gold(III) up to 1.9 mm/s off, most of all where the measured one is near zero."}, "notes": ["Spin–orbit coupling is left out, which can move the gradients at and beside Au. In our tests it moved some heavy elements' by next to nothing, and Bi's in Bi₂Se₃ by over half.", "Where the asymmetry is near 1, the signs and Vzz's axis say little.", "The line was fitted to shifts from −1.47 to +2.45 mm/s, so one outside that range may be further off."], "structure": {"cell": {"a": 7.218, "c": 5.325}, "sites": [["Sr", "2a", 0, 0, 0], ["Au", "2c", 0, 0.5, 0.25], ["Au", "8g", 0.3056, 0.3056, 0], ["Ga", "2d", 0, 0.5, 0.75]], "relaxed_in": "r²SCAN", "starting_structure": "a guess, made by putting other elements into another crystal's structure, and relaxing or resizing it with learned potentials"}, "values": {"sites": {"Au1": {"isomer_shift_mm_per_s": null, "quadrupole_splitting_mm_per_s": 0.49, "Vzz_1e21_V_per_m2": 4.64, "asymmetry": 0, "Vzz_axis": "along c (towards a neighbouring Ga)"}, "Au2": {"isomer_shift_mm_per_s": null, "quadrupole_splitting_mm_per_s": -1.43, "Vzz_1e21_V_per_m2": -11.8, "asymmetry": 0.93, "Vzz_axis": "towards a neighbouring Au"}}}, "ground_state": {"method": "r²SCAN", "program": "dft", "energy_above_hull_meV_per_atom": 27, "magnetic_order": "none"}, "notes_on_the_results": {"notes": ["The parameters are for atoms at rest. Velocities are for the γ ray of 77.3 keV. The splitting has the sign of eQVzz, for the ground level's tabulated quadrupole moment Q of +547 mb (Stone, IAEA, INDC(NDS)-0833, 2021). A site's number counts its element's sites in the structure's order.", "At Au1 the isomer shift comes out as +0.24 mm/s.", "At Au2 the isomer shift comes out as +2.49 mm/s.", "By Löwdin's projections in the DFT code, Au1's d orbitals hold 9.70 electrons, and dxy + dx²−y² − (dxz + dyz)/2 − dz² is +0.08, with z along the axis of Vzz; Au2's d orbitals hold 9.71 electrons, and dxy + dx²−y² − (dxz + dyz)/2 − dz² is +0.01, with z along the axis of Vzz. These counts move charge from anions to cations, so they compare only between sites with like neighbours, and to about 0.03 electron. A positive imbalance makes Vzz more positive, but uneven p orbitals, which aren't counted, often outweigh it.", "The isomer shift is against a source in Pt, from the density at the nucleus by a straight line that is fitted to the measured shifts of 12 sites. It misses those by nearly a fifth of their range, so the shift isn't given as a value."]}, "run_times": {"this_property": ["r²SCAN single point with electric field gradients (7 atoms, 2,916 k-points): 3.8 min on 4 vCPUs (Intel Xeon).", "r²SCAN single point with electric field gradients on a coarser k-mesh as a check (7 atoms, 1,372 k-points): 55 s on 4 vCPUs (Intel Xeon).", "r²SCAN single point (7 atoms, 640 k-points): 27 s on 4 vCPUs (AMD EPYC).", "Together these used 20 vCPU-minutes."]}}